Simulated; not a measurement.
{"formula": "ZnGe2As3", "space_group": "Cc", "property": "Bader charges", "method": {"name": "r²SCAN, with Bader's analysis of the density", "program": "our DFT code", "known_error": "In our tests on over 100 crystals, our DFT code's and VASP's mean charges of an element differed by 0.01 e in the median, and by about 0.3 e at most, in perchlorates, where our DFT code's match a calculation with all the electrons."}, "notes": ["Sites are numbered by element in the order of the structure's list, and are given only where an element's atoms differ by 0.05 e or more.", "A Bader charge is not an oxidation state: in a salt it's usually smaller, and in an alloy it also counts how the atoms share the space.", "Our own script averages the atoms' charges, and gives any maximum of the density on a bond between two like atoms of a non-metal or metalloid to those atoms.", "Electrons between the atoms, as in an electride, count as an atom's unless the density has a maximum there."], "structure": {"cell": {"a": 6.85, "b": 11.912, "c": 7.395, "beta": 110.95}, "sites": [["Zn", "4a", 0, 0.085, 0], ["Ge", "4a", 0.0082, 0.2449, 0.5077], ["Ge", "4a", 0.012, 0.4169, 0.9937], ["As", "4a", 0.3883, 0.0835, 0.1234], ["As", "4a", 0.3944, 0.2473, 0.6408], ["As", "4a", 0.3933, 0.4206, 0.1436]], "relaxed_in": "r²SCAN", "starting_structure": "a calculated one from the Alexandria database"}, "values": {"mean_charges_e": {"Zn": 0.57, "Ge": 0.46, "As": -0.49}, "charges_of_unlike_sites_e": {"As1": -0.46, "As2": -0.46, "As3": -0.56}, "mean_basin_volumes_Å3": {"Zn": 16.4, "Ge": 20.6, "As": 27.7}}, "ground_state": {"method": "r²SCAN", "program": "our DFT code", "energy_above_hull_meV_per_atom": 123, "magnetic_order": "none"}, "run_times": {"this_property": ["Our DFT code, r²SCAN single point with Bader charges (12 atoms, 360 k-points): 73 s on 16 vCPUs (Intel Xeon)."]}}